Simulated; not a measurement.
{"formula": "Ag2Al2TeS3", "space_group": "C2", "property": "point defect", "of": {"defect": "N on Te's site"}, "method": {"name": "r²SCAN supercell at one k-point, searched from several starting structures in PBEsol, corrected for its size, and set against HSE06's band edges", "program": "VASP 6.6.1, with our DFT code for the band edges and the permittivity, and pydefect 0.10.1 for the correction", "known_error": "Twenty-four acceptors' levels were 0.26 eV from measured ones on average, and mostly too deep; formation energies were 0.5 eV off for Schottky and Frenkel pairs, nearly all in halides, and a like calculation of neutral oxygen vacancies was 0.8 eV off."}, "notes": ["Charges from +1 to −1 were calculated, in a supercell of 48 atoms whose images lie 10.7 Å apart. There, at one mean-value k-point, away from Γ, VASP relaxed eight defect structures with PBEsol, and then, with r²SCAN, the best at each charge that the defect held. A relaxation stops, often at its first step in the second functional, once it is predicted to gain under 4 meV more in the first or 8 meV in the second, and that gain is counted. One that runs out of steps may have up to 50 meV left. The size correction (after Kumagai and Oba) uses a static permittivity of 8.0 to 8.7 by axis.", "The band edges are HSE06's, by our DFT code, 2.6 eV apart. Aligned by the mean electrostatic potential, HSE06's valence-band top lies 0.45 eV below r²SCAN's, and its conduction-band bottom 0.09 eV above r²SCAN's, whose gap is 2.06 eV with the supercell's settings. These values leave out spin–orbit coupling, which narrows the ground state's gap by 0.05 eV. Unless it is said below, a deep level stays put while those edges move, so its depth changes by that edge's shift.", "Only the nearest neighbours are listed, so longer bonds may be left out.", "The remaining notes are on the crystal's structure and ground state.", "r²SCAN puts Cu's and Ag's filled d levels too high, so such a compound's gap is typically 0.6 to 1.1 eV too narrow, and can close."], "caution": "Some of these results are doubtful; see the notes after them.", "values": {"stable_charges": null, "transition_levels": null, "formation_energy_with_fermi_level_at_valence_band_top_eV": null, "formation_energy_with_fermi_level_in_mid_gap_eV": null}, "structure": {"cell": {"a": 12.043, "b": 5.796, "c": 6.028, "beta": 117.45}, "sites": [["Ag", "4c", 0.1412, 0, 0.8708], ["Al", "4c", 0.1313, 0.544, 0.3967], ["Te", "2a", 0, 0.3008, 0], ["S", "2b", 0, 0.7446, 0.5], ["S", "4c", 0.2496, 0.2874, 0.6989]], "relaxed_in": "r²SCAN", "starting_structure": "a calculated one from the Open Quantum Materials Database"}, "ground_state": {"method": "r²SCAN", "program": "our DFT code", "energy_above_hull_meV_per_atom": 49, "magnetic_order": "none"}, "notes_on_the_results": {"notes": ["The defect's levels aren't settled, since at a charge of +1 the whole cell rearranged. Started from the same rearrangement, the perfect supercell gains nothing that matters in PBEsol, so the rearrangement is the defect's own, and reaches too far for this cell.", "The study goes on without counting those runs of the defect, so none of the numbers below is settled. That leaves no calculated state at a charge of +1, though one there may be stable. It may lie far lower, so any formation energy below may be far too high, and any charge beyond those that were calculated is a guess. As the Fermi level rises through the gap, the defect's charge goes from 0 to −1. (0/−1) lies 0.50 eV above the valence-band top and 2.10 eV below the conduction-band bottom: its hole traps itself on and around one N (one with 2 Ag and 2 Al neighbours). That comes from the closed shell's own orbital, counted from the band edge, which avoids the self-interaction that spreads such a carrier. This level moves with that edge, so HSE06's shift is no part of its depth. In our tests a carrier that spreads this far over its neighbours came out 0.2 to 0.3 eV too deep in a cell of the usual size.", "At a charge of −1, it has 2 Al at 1.82 Å and 2 Ag at 2.31 Å, where Te had 2 Al at 2.59 Å and 2 Ag at 2.79 Å, and lies 0.5 Å off the site, and 2 Ag atoms have moved 0.8 Å towards the defect's site. At a charge of 0 the defect has the trapped hole. 30% of its orbital is on one N, with 48% in all on two Ag nearby. The N's 2 bonds to Al, of 1.82 Å, lengthen by 0.07 Å, and its 2 bonds to Ag, of 2.31 Å, shorten by 0.06 Å.", "Formation energy, not settled: 2.23 eV with the Fermi level in mid-gap (3.03 eV at the valence-band top and 0.93 eV at the conduction-band bottom), under the conditions of growth that favour the defect most, with chemical potentials, counted from the elements at 0 K, of −1.31 eV for N and 0.00 eV for Te, in equilibrium with elemental Te, solid Ag₂Te from our own calculations, solid Al₂S₃ from the Materials Project, solid AlN from the Materials Project and solid AgAlS₂ from the Materials Project. These energies put the crystal 49 meV per atom above its competing phases of other formulas, so it is taken as level with them, which narrows the chemical potentials' range or fixes them.", "At a charge of 0 the defect can capture an electron from the conduction-band bottom, which frees 2.10 eV. Its luminescence isn't settled, since its levels aren't, so these numbers are only for information. The atoms then move, by 2.9 amu^½ Å in mass-weighted distance, and give 0.30 eV to phonons, so the emission peaks at 1.80 eV. Of that relaxation, 0.10 eV is the correction for the cell's size, mostly for the ions' polarisation beyond it. The motion and its forces are only those within the cell. By the forces that set off that motion, the phonons' mean energy is 54 meV, and so the Huang–Rhys factor is 5.5. That makes the band 0.30 eV wide at half its height in the cold, and 0.34 eV at 300 K. The two states' parabolas cross 2.7 eV up, which is the classical barrier to capture without light. Any error in HSE06's gap passes into these energies.", "At a charge of +1 at least one starting structure didn't settle, or rearranged the whole cell, and is left out.", "These further numbers aren't settled. A state at a charge of +1 isn't counted, since the whole cell rearranged. If it is counted, then by r²SCAN's own states, at +1 and −1, without the trapped one, (+1/−1) lies 0.02 eV above the valence-band top."]}, "run_times": {"this_property": ["Our DFT code, r²SCAN single point (8 atoms, 60 k-points): 9 s on 4 vCPUs (AMD EPYC).", "Our DFT code, HSE06 single point with band energies (8 atoms, 60 k-points, bands at 3 k-points): 64 s on 16 vCPUs (AMD EPYC).", "Our DFT code, r²SCAN single point with band energies (8 atoms, 5×5×5 k-mesh, bands at 4 k-points): 18 s on 4 vCPUs (AMD EPYC).", "Our DFT code, r²SCAN DFPT Γ-point phonons, permittivity and Born charges with their ground state (8 atoms, 96 k-points, further k-points of its own for the field's response): 30 s on 16 vCPUs (AMD EPYC).", "pydefect, finite-size charge corrections, 12 runs: 2 to 3 s each on 4 vCPUs (AMD EPYC), summing to 25 s.", "Its runs, timed or not, include those on the perfect crystal, and any on an element, but not those behind its hull of competing phases."]}}